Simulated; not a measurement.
{"formula": "Fe3Co", "space_group": "Fm-3m", "property": "orbital make-up of the electronic states", "method": {"name": "r²SCAN, with Löwdin's projections of the states", "program": "our DFT code", "known_error": "In our tests on 61 crystals, our DFT code and VASP agreed within 0.05 eV on a centre and 1 point on a share nine times in ten, but another choice of orbitals often changes a share by 10 to 60% of itself, and typically moves a centre by 0.1 eV, or by 0.3 for an early metal's d and 0.7 for a metal's p."}, "notes": ["Our DFT code projects the states on free atoms' orbitals, made orthogonal by Löwdin's method, and our own script averages over energy, so counts and shares are approximate.", "A shell's centre is the mean energy of the middle 80% of its filled states, over all its element's atoms, and its marks are the means around their 10% and 90% points. Its count includes its share of the bonds, so a formally empty shell has one too.", "Energies are from the Fermi level, and states are counted down to −12 eV. A shell may have gaps between its marks, so its centre is a mean and needn't be a level. Weight in a distant band can pull a mark far out, and the centre too.", "Densities of states are of both spins, and are converged to about 5%, except beside narrow peaks and in dips. Those at the Fermi level are averaged over about 0.1 eV, so beside a steep edge they take in its tail.", "The rest of the states lies in shells that aren't named, such as most elements' outer s, or in no orbital, as between the atoms. Most metals' empty p shells aren't projected on, so their neighbours' counts and shares take in part of that weight.", "The remaining notes are on the crystal's structure and ground state.", "r²SCAN puts the magnetic metals Cr, Fe and Co too low in energy beside many of their compounds, so one that has been made can seem unstable, most of all where that element is among its competing phases.", "r²SCAN can give a metal moments that are too large, or that the real one lacks, and can choose the wrong order."], "caution": "The crystal's structure or ground state is in some doubt; see the notes after the results.", "structure": {"cell": {"a": 5.676}, "sites": [["Fe", "4a", 0, 0, 0], ["Fe", "8c", 0.25, 0.25, 0.25], ["Co", "4b", 0.5, 0.5, 0.5]], "relaxed_in": "r²SCAN", "starting_structure": "an ordered model of a disordered alloy, made by putting other elements into a structure from the Materials Project or the Crystallography Open Database and relaxing it with the learned potential PET-OMat"}, "values": {"filled_shells": {"Fe 3d": {"electrons_per_atom": 6.8, "centre_eV": -2.49, "lower_mark_eV": -4.6, "upper_mark_eV": -0.8}, "Co 3d": {"electrons_per_atom": 7.8, "centre_eV": -2.64, "lower_mark_eV": -4.6, "upper_mark_eV": -1.2}}, "states_at_the_fermi_level_per_eV_per_atom": 0.32, "mean_states_per_eV_per_atom_in_ranges_from_the_fermi_level": {"−1.5 to 0 eV": 1.2, "−0.3 to 0 eV": 0.46, "0 to 0.3 eV": 0.39, "0 to 1.5 eV": 0.57}, "shares_at_the_fermi_level_percent": {"Fe 3d": 59, "Co 3d": 20, "the rest": 21}, "states_at_the_fermi_level_per_eV_per_atom_of_its_element": {"Fe 3d": 0.25, "Co 3d": 0.26}}, "ground_state": {"method": "r²SCAN", "program": "our DFT code", "energy_above_hull_meV_per_atom": 17, "magnetic_order": "ferromagnetic"}, "notes_on_the_results": {"notes": ["Within 1.5 eV of the Fermi level the density of states, per eV and atom and averaged over about 0.1 eV, is highest (1.92) at the lower end of that range. Within 1.5 eV of the Fermi level it is lowest (0.21) at +0.50 eV.", "The remaining notes are on the crystal's structure and ground state.", "Another structure of this formula, one from the Materials Project in space group P4/mmm, lies 11 meV per atom below the crystal."]}, "run_times": {"this_property": ["Our DFT code, r²SCAN single point with density of states (4 atoms, 11×11×11 k-mesh, 20×20×20 k-mesh for the density of states, spin-polarised): 19 s on 4 vCPUs (AMD EPYC)."]}}